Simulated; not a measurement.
{"material": "amorphous Sc₀.₆Sn₀.₄O₁.₇ on GaN", "family": "amorphous insulators on GaN and silicon carbide", "design": {"channel": "GaN", "host": "Sc", "guest": "Sn", "share": 0.4, "nitrogen": 0}, "what": "one periodic stack of amorphous Sc₀.₆Sn₀.₄O₁.₇ and GaN(0001), with two interfaces", "formula": "Ga120Sc24Sn16H18N120O77", "method": "Quenched from the melt with the learned potential PET-MAD, and partly relaxed in r²SCAN with the channel's inner planes held. The barriers use this stack's line-up, HSE06 edges for the channel, and dielectric-dependent PBE0 edges for the vibrating glass. The channel is two mirrored halves, whose backs are capped with hydrogen and face each other across a gap.", "check_against_measurements": {"summary": "Barriers for holes were compared with 18 photoemission values from three groups, mostly of simple oxides on GaN. A change of insulator within one group's values was 0.63 eV off, against 1.03 eV for predicting no change, but among the metal oxides alone it was hardly better than predicting no change. Barriers for electrons failed the same check (1.6 eV off, no better than no change), and oxynitrides, the interface's own dipole and the other properties are unchecked.", "properties": {"barrier for holes": {"bar": "missed, with an error in a change of 0.63 eV, where 0.5 was allowed and predicting no change gives 1.03", "least_change_taken_as_resolved": "0.65 eV"}}, "failed": {"barrier for electrons": "an error in a change of 1.63 eV, against a bar of 0.50 and 1.60 for predicting no change"}}, "known_limit": "Against 12 measured cases on GaN and SiC, ten of this method's conduction edges were within about 0.8 eV, as often high as low. MgO's was about 3 eV too low, and that of an oxide of Al and Ti 1.5 eV too high. So a change in the barrier for electrons between insulators was no better than predicting none.", "caveats": ["By our own rule, a cell is partly crystallised if its cations' strongest Bragg peak is over half a perfect crystal's. Glassy ones have 0.15 to 0.4 of it, and some lie between.", "The hybrid's gaps of these glasses can miss those of real films by about 2 eV either way. Silica's is 9.9 eV against a measured 8.9 (Afanas'ev and Stesmans, 2000), and MgO's barriers on GaN are 2.3 eV for holes and 0.1 for electrons, against a measured 1.2 and 2.8 (Supardan and colleagues, 2019)."], "quench_ps": 13.8, "partly_crystallised": false, "strongest_bragg_peak_of_the_cations": 0.33, "barriers_ev": {"electrons": 0.079, "holes": 1.413}, "r2scan_gap_at_one_k_point_ev": 1.88, "largest_force_left_ev_angstrom": 0.912, "structure_from_learned_potential": {"lattice_angstrom": [[9.567, 5.524, 0.0], [-9.567, 5.524, 0.0], [0.0, 0.0, 47.016]], "sites_fractional": [["Ga", 0.9998, 0.4967, 0.5968], ["Ga", 0.1649, 0.8294, 0.5975], ["Ga", 0.9976, 0.9968, 0.5974], ["Ga", 0.165, 0.3307, 0.5974], ["Ga", 0.3322, 0.6637, 0.5981], ["Ga", 0.3282, 0.161, 0.5973], ["Ga", 0.4982, 0.4952, 0.598], ["Ga", 0.6664, 0.8297, 0.5962], ["Ga", 0.4952, 0.9943, 0.5973], ["Ga", 0.6627, 0.3303, 0.5965], ["Ga", 0.8299, 0.6626, 0.598], ["Ga", 0.8324, 0.1664, 0.5959], ["N", 0.1657, 0.6647, 0.5833], ["N", 0.3306, 0.9962, 0.5831], ["N", 0.1626, 0.1628, 0.583], ["N", 0.3336, 0.4987, 0.5835], ["N", 0.4988, 0.829, 0.5832], ["N", 0.4953, 0.3274, 0.583], ["N", 0.664, 0.6622, 0.5832], ["N", 0.8329, 0.9987, 0.583], ["N", 0.6617, 0.1627, 0.583], ["N", 0.8323, 0.4982, 0.5833], ["N", 0.9976, 0.8285, 0.5837], ["N", 0.9995, 0.3303, 0.5824], ["Ga", 0.1668, 0.6666, 0.542], ["Ga", 0.3332, 0.9998, 0.5419], ["Ga", 0.166, 0.1663, 0.542], ["Ga", 0.3336, 0.5001, 0.5423], ["Ga", 0.4996, 0.8325, 0.5419], ["Ga", 0.4992, 0.3325, 0.5419], ["Ga", 0.6661, 0.6657, 0.5419], ["Ga", 0.8339, 0.0001, 0.5417], ["Ga", 0.6656, 0.166, 0.5418], ["Ga", 0.8335, 0.5002, 0.542], ["Ga", 0.9997, 0.8324, 0.5422], ["Ga", 0.0003, 0.3331, 0.5415], ["N", 0.0, 0.5, 0.5279], ["N", 0.1667, 0.8333, 0.5279], ["N", 0.0, 0.0, 0.5279], ["N", 0.1667, 0.3333, 0.5279], ["N", 0.3333, 0.6667, 0.5279], ["N", 0.3333, 0.1667, 0.5279], ["N", 0.5, 0.5, 0.5279], ["N", 0.6667, 0.8333, 0.5279], ["N", 0.5, 0.0, 0.5279], ["N", 0.6667, 0.3333, 0.5279], ["N", 0.8333, 0.6667, 0.5279], ["N", 0.8333, 0.1667, 0.5279], ["Ga", 0.0, 0.5, 0.4863], ["Ga", 0.1667, 0.8333, 0.4863], ["Ga", 0.0, 0.0, 0.4863], ["Ga", 0.1667, 0.3333, 0.4863], ["Ga", 0.3333, 0.6667, 0.4863], ["Ga", 0.3333, 0.1667, 0.4863], ["Ga", 0.5, 0.5, 0.4863], ["Ga", 0.6667, 0.8333, 0.4863], ["Ga", 0.5, 0.0, 0.4863], ["Ga", 0.6667, 0.3333, 0.4863], ["Ga", 0.8333, 0.6667, 0.4863], ["Ga", 0.8333, 0.1667, 0.4863], ["N", 0.1667, 0.6667, 0.4727], ["N", 0.3333, 1.0, 0.4727], ["N", 0.1667, 0.1667, 0.4727], ["N", 0.3333, 0.5, 0.4727], ["N", 0.5, 0.8333, 0.4727], ["N", 0.5, 0.3333, 0.4727], ["N", 0.6667, 0.6667, 0.4727], ["N", 0.8333, 1.0, 0.4727], ["N", 0.6667, 0.1667, 0.4727], ["N", 0.8333, 0.5, 0.4727], ["N", 0.0, 0.8333, 0.4727], ["N", 1.0, 0.3333, 0.4727], ["Ga", 0.1667, 0.6667, 0.431], ["Ga", 0.3333, 1.0, 0.431], ["Ga", 0.1667, 0.1667, 0.431], ["Ga", 0.3333, 0.5, 0.431], ["Ga", 0.5, 0.8333, 0.431], ["Ga", 0.5, 0.3333, 0.431], ["Ga", 0.6667, 0.6667, 0.431], ["Ga", 0.8333, 1.0, 0.431], ["Ga", 0.6667, 0.1667, 0.431], ["Ga", 0.8333, 0.5, 0.431], ["Ga", 0.0, 0.8333, 0.431], ["Ga", 1.0, 0.3333, 0.431], ["N", 0.0, 0.5, 0.4174], ["N", 0.1667, 0.8333, 0.4174], ["N", 0.0, 0.0, 0.4174], ["N", 0.1667, 0.3333, 0.4174], ["N", 0.3333, 0.6667, 0.4174], ["N", 0.3333, 0.1667, 0.4174], ["N", 0.5, 0.5, 0.4174], ["N", 0.6667, 0.8333, 0.4174], ["N", 0.5, 0.0, 0.4174], ["N", 0.6667, 0.3333, 0.4174], ["N", 0.8333, 0.6667, 0.4174], ["N", 0.8333, 0.1667, 0.4174], ["Ga", 0.0, 0.5, 0.3758], ["Ga", 0.1667, 0.8333, 0.3758], ["Ga", 0.0, 0.0, 0.3758], ["Ga", 0.1667, 0.3333, 0.3758], ["Ga", 0.3333, 0.6667, 0.3758], ["Ga", 0.3333, 0.1667, 0.3758], ["Ga", 0.5, 0.5, 0.3758], ["Ga", 0.6667, 0.8333, 0.3758], ["Ga", 0.5, 0.0, 0.3758], ["Ga", 0.6667, 0.3333, 0.3758], ["Ga", 0.8333, 0.6667, 0.3758], ["Ga", 0.8333, 0.1667, 0.3758], ["N", 0.1667, 0.6667, 0.3622], ["N", 0.3333, 1.0, 0.3622], ["N", 0.1667, 0.1667, 0.3622], ["N", 0.3333, 0.5, 0.3622], ["N", 0.5, 0.8333, 0.3622], ["N", 0.5, 0.3333, 0.3622], ["N", 0.6667, 0.6667, 0.3622], ["N", 0.8333, 1.0, 0.3622], ["N", 0.6667, 0.1667, 0.3622], ["N", 0.8333, 0.5, 0.3622], ["N", 0.0, 0.8333, 0.3622], ["N", 1.0, 0.3333, 0.3622], ["H", 0.3333, 1.0, 0.3405], ["H", 0.1667, 0.1667, 0.3405], ["H", 0.3333, 0.5, 0.3405], ["H", 0.5, 0.8333, 0.3405], ["H", 0.6667, 0.6667, 0.3405], ["H", 0.6667, 0.1667, 0.3405], ["H", 0.8333, 0.5, 0.3405], ["H", 0.0, 0.8333, 0.3405], ["H", 1.0, 0.3333, 0.3405], ["Ga", 0.001, 0.5095, 0.9988], ["Ga", 0.1684, 0.8396, 0.9993], ["Ga", 0.9983, 0.0047, 0.9973], ["Ga", 0.1654, 0.34, 0.999], ["Ga", 0.3368, 0.6748, 0.9985], ["Ga", 0.3327, 0.1694, 0.0004], ["Ga", 0.4981, 0.5016, 0.999], ["Ga", 0.6681, 0.8397, 0.9991], ["Ga", 0.5051, 0.0085, 0.0025], ["Ga", 0.6688, 0.3379, 0.001], ["Ga", 0.8346, 0.6719, 0.9995], ["Ga", 0.8342, 0.1751, 0.0018], ["N", 0.1686, 0.673, 0.0129], ["N", 0.3335, 0.0037, 0.0139], ["N", 0.1642, 0.1712, 0.0128], ["N", 0.3336, 0.5053, 0.0129], ["N", 0.503, 0.8386, 0.0142], ["N", 0.4994, 0.3358, 0.0139], ["N", 0.6657, 0.6706, 0.0125], ["N", 0.8341, 0.0056, 0.0134], ["N", 0.6703, 0.1749, 0.0156], ["N", 0.8355, 0.5064, 0.0141], ["N", 0.0006, 0.8398, 0.0129], ["N", 0.0023, 0.3432, 0.0136], ["Ga", 0.1672, 0.6675, 0.0544], ["Ga", 0.3328, 0.0002, 0.0552], ["Ga", 0.1656, 0.1669, 0.0544], ["Ga", 0.3335, 0.5007, 0.0544], ["Ga", 0.5005, 0.8333, 0.0551], ["Ga", 0.5, 0.3337, 0.0551], ["Ga", 0.6665, 0.6671, 0.0544], ["Ga", 0.8337, 0.0003, 0.0547], ["Ga", 0.6674, 0.1679, 0.0561], ["Ga", 0.8344, 0.501, 0.0551], ["Ga", 0.0001, 0.8345, 0.0544], ["Ga", 0.001, 0.3353, 0.055], ["N", 0.0, 0.5, 0.0689], ["N", 0.1667, 0.8333, 0.0689], ["N", 0.0, 0.0, 0.0689], ["N", 0.1667, 0.3333, 0.0689], ["N", 0.3333, 0.6667, 0.0689], ["N", 0.3333, 0.1667, 0.0689], ["N", 0.5, 0.5, 0.0689], ["N", 0.6667, 0.8333, 0.0689], ["N", 0.5, 0.0, 0.0689], ["N", 0.6667, 0.3333, 0.0689], ["N", 0.8333, 0.6667, 0.0689], ["N", 0.8333, 0.1667, 0.0689], ["Ga", 0.0, 0.5, 0.1105], ["Ga", 0.1667, 0.8333, 0.1105], ["Ga", 0.0, 0.0, 0.1105], ["Ga", 0.1667, 0.3333, 0.1105], ["Ga", 0.3333, 0.6667, 0.1105], ["Ga", 0.3333, 0.1667, 0.1105], ["Ga", 0.5, 0.5, 0.1105], ["Ga", 0.6667, 0.8333, 0.1105], ["Ga", 0.5, 0.0, 0.1105], ["Ga", 0.6667, 0.3333, 0.1105], ["Ga", 0.8333, 0.6667, 0.1105], ["Ga", 0.8333, 0.1667, 0.1105], ["N", 0.1667, 0.6667, 0.1241], ["N", 0.3333, 1.0, 0.1241], ["N", 0.1667, 0.1667, 0.1241], ["N", 0.3333, 0.5, 0.1241], ["N", 0.5, 0.8333, 0.1241], ["N", 0.5, 0.3333, 0.1241], ["N", 0.6667, 0.6667, 0.1241], ["N", 0.8333, 1.0, 0.1241], ["N", 0.6667, 0.1667, 0.1241], ["N", 0.8333, 0.5, 0.1241], ["N", 0.0, 0.8333, 0.1241], ["N", 1.0, 0.3333, 0.1241], ["Ga", 0.1667, 0.6667, 0.1657], ["Ga", 0.3333, 1.0, 0.1657], ["Ga", 0.1667, 0.1667, 0.1657], ["Ga", 0.3333, 0.5, 0.1657], ["Ga", 0.5, 0.8333, 0.1657], ["Ga", 0.5, 0.3333, 0.1657], ["Ga", 0.6667, 0.6667, 0.1657], ["Ga", 0.8333, 1.0, 0.1657], ["Ga", 0.6667, 0.1667, 0.1657], ["Ga", 0.8333, 0.5, 0.1657], ["Ga", 0.0, 0.8333, 0.1657], ["Ga", 1.0, 0.3333, 0.1657], ["N", 0.0, 0.5, 0.1793], ["N", 0.1667, 0.8333, 0.1793], ["N", 0.0, 0.0, 0.1793], ["N", 0.1667, 0.3333, 0.1793], ["N", 0.3333, 0.6667, 0.1793], ["N", 0.3333, 0.1667, 0.1793], ["N", 0.5, 0.5, 0.1793], ["N", 0.6667, 0.8333, 0.1793], ["N", 0.5, 0.0, 0.1793], ["N", 0.6667, 0.3333, 0.1793], ["N", 0.8333, 0.6667, 0.1793], ["N", 0.8333, 0.1667, 0.1793], ["Ga", 0.0, 0.5, 0.221], ["Ga", 0.1667, 0.8333, 0.221], ["Ga", 0.0, 0.0, 0.221], ["Ga", 0.1667, 0.3333, 0.221], ["Ga", 0.3333, 0.6667, 0.221], ["Ga", 0.3333, 0.1667, 0.221], ["Ga", 0.5, 0.5, 0.221], ["Ga", 0.6667, 0.8333, 0.221], ["Ga", 0.5, 0.0, 0.221], ["Ga", 0.6667, 0.3333, 0.221], ["Ga", 0.8333, 0.6667, 0.221], ["Ga", 0.8333, 0.1667, 0.221], ["N", 0.1667, 0.6667, 0.2346], ["N", 0.3333, 1.0, 0.2346], ["N", 0.1667, 0.1667, 0.2346], ["N", 0.3333, 0.5, 0.2346], ["N", 0.5, 0.8333, 0.2346], ["N", 0.5, 0.3333, 0.2346], ["N", 0.6667, 0.6667, 0.2346], ["N", 0.8333, 1.0, 0.2346], ["N", 0.6667, 0.1667, 0.2346], ["N", 0.8333, 0.5, 0.2346], ["N", 0.0, 0.8333, 0.2346], ["N", 1.0, 0.3333, 0.2346], ["H", 0.3333, 1.0, 0.2563], ["H", 0.1667, 0.1667, 0.2563], ["H", 0.3333, 0.5, 0.2563], ["H", 0.5, 0.8333, 0.2563], ["H", 0.6667, 0.6667, 0.2563], ["H", 0.6667, 0.1667, 0.2563], ["H", 0.8333, 0.5, 0.2563], ["H", 0.0, 0.8333, 0.2563], ["H", 1.0, 0.3333, 0.2563], ["Sc", 0.171, 0.484, 0.6627], ["Sn", 0.6602, 0.4903, 0.6631], ["Sn", 0.2775, 0.4398, 0.827], ["O", 0.6288, 0.5207, 0.751], ["Sc", 0.6594, 0.4859, 0.9394], ["O", 0.293, 0.9358, 0.8082], ["Sn", 0.8197, 0.677, 0.7489], ["Sc", 0.1573, 0.9705, 0.7882], ["Sc", 0.3135, 0.758, 0.8232], ["O", 0.3685, 0.3213, 0.8413], ["O", 0.1564, 0.8447, 0.9599], ["O", 0.1068, 0.3251, 0.8483], ["O", 0.4534, 0.7941, 0.7885], ["O", 0.2509, 0.795, 0.8625], ["O", 0.9878, 0.163, 0.7337], ["O", 0.1232, 0.4768, 0.9035], ["Sn", 0.834, 0.34, 0.6578], ["O", 0.1488, 0.0085, 0.7444], ["O", 0.3661, 0.6152, 0.8503], ["O", 0.6748, 0.865, 0.9593], ["O", 0.8106, 0.8437, 0.7363], ["O", 0.3186, 0.9754, 0.6854], ["O", 0.3012, 0.1477, 0.6359], ["O", 0.667, 0.6588, 0.6864], ["Sn", 0.6269, 0.9346, 0.807], ["O", 0.8507, 0.3185, 0.7426], ["Sc", 0.4239, 0.163, 0.821], ["O", 0.2942, 0.171, 0.7928], ["Sn", 0.8544, 0.7769, 0.8232], ["O", 0.188, 0.1398, 0.689], ["O", 0.0962, 0.8585, 0.9062], ["O", 0.4996, 0.4674, 0.6362], ["O", 0.3119, 0.1637, 0.9615], ["Sn", 0.1613, 0.9862, 0.661], ["Sc", 0.6352, 0.8447, 0.7182], ["O", 0.9262, 0.7677, 0.7852], ["Sc", 0.3134, 0.3301, 0.9382], ["O", 0.3568, 0.0779, 0.8637], ["Sn", 0.3212, 0.8113, 0.6626], ["O", 0.6705, 0.0226, 0.9172], ["O", 0.0081, 0.5258, 0.9588], ["Sc", 0.5172, 0.0511, 0.7049], ["O", 0.976, 0.1919, 0.9123], ["Sc", 0.9801, 0.3304, 0.8754], ["O", 0.7979, 0.9721, 0.6872], ["O", 0.5466, 0.3131, 0.9153], ["O", 0.3145, 0.4633, 0.6853], ["Sc", 0.3249, 0.3203, 0.6604], ["O", 0.9804, 0.0016, 0.9582], ["O", 0.7148, 0.1201, 0.7922], ["Sc", 0.3251, 0.5767, 0.8907], ["Sc", 0.6373, 0.1964, 0.9313], ["Sc", 0.658, 0.2055, 0.7629], ["O", 0.6532, 0.029, 0.7323], ["Sc", 0.1642, 0.9118, 0.8646], ["O", 0.6798, 0.3444, 0.9624], ["Sc", 0.0199, 0.5323, 0.7149], ["O", 0.1485, 0.5045, 0.7441], ["O", 0.4861, 0.9638, 0.6359], ["O", 0.3557, 0.3384, 0.7388], ["O", 0.3575, 0.7018, 0.9604], ["O", 0.5034, 0.8708, 0.6868], ["Sc", 0.4395, 0.93, 0.8781], ["O", 0.8146, 0.4757, 0.6835], ["Sc", 0.8453, 0.1804, 0.7122], ["Sc", 0.9988, 0.9991, 0.7192], ["O", 0.7624, 0.6231, 0.8489], ["O", 0.5961, 0.315, 0.8593], ["Sn", 0.842, 0.038, 0.9382], ["O", 0.4178, 0.0066, 0.9174], ["Sn", 0.0217, 0.3166, 0.7665], ["O", 0.9806, 0.3546, 0.6871], ["O", 0.572, 0.2781, 0.7917], ["O", 0.8127, 0.169, 0.6346], ["Sn", 0.245, 0.0084, 0.9319], ["O", 0.5355, 0.0346, 0.9646], ["O", 0.49, 0.4751, 0.9601], ["O", 0.313, 0.6585, 0.6369], ["O", 0.8316, 0.6568, 0.9605], ["O", 0.4394, 0.774, 0.9027], ["O", 0.9653, 0.65, 0.7344], ["O", 0.7659, 0.8871, 0.8178], ["O", 0.6762, 0.346, 0.6355], ["Sn", 0.4188, 0.2838, 0.8805], ["O", 0.0037, 0.4759, 0.6351], ["Sn", 0.9994, 0.3632, 0.9367], ["O", 0.2149, 0.5722, 0.8042], ["Sc", 0.4699, 0.5052, 0.7126], ["O", 0.177, 0.8376, 0.6372], ["O", 0.162, 0.3542, 0.9592], ["Sc", 0.3163, 0.1602, 0.7225], ["O", 0.2532, 0.1657, 0.908], ["O", 0.9924, 0.9699, 0.6364], ["O", 0.8259, 0.3219, 0.9112], ["O", 0.3876, 0.4824, 0.7908], ["O", 0.1772, 0.6492, 0.6864], ["Sc", 0.9868, 0.6864, 0.9349], ["Sc", 0.6646, 0.9958, 0.6561], ["O", 0.9894, 0.8647, 0.6862], ["Sn", 0.8216, 0.8226, 0.6618], ["O", 0.9235, 0.4486, 0.8552], ["Sc", 0.3339, 0.6069, 0.767], ["O", 0.1831, 0.3429, 0.6358], ["O", 0.4867, 0.1527, 0.7363], ["O", 0.8169, 0.5763, 0.9079], ["O", 0.4802, 0.6711, 0.7345], ["O", 0.4924, 0.3577, 0.6877], ["O", 0.5192, 0.9296, 0.8408], ["O", 0.8482, 0.1971, 0.9624], ["O", 0.8067, 0.6592, 0.6373], ["Sc", 0.4634, 0.3662, 0.7742], ["O", 0.3907, 0.4414, 0.9012], ["Sn", 0.7775, 0.4741, 0.8708], ["Sn", 0.5018, 0.8688, 0.9404], ["O", 0.6908, 0.1661, 0.6823], ["O", 0.6873, 0.8469, 0.6352], ["O", 0.0493, 0.9167, 0.8325]]}, "structure_after_r2scan": {"lattice_angstrom": [[9.567, 5.524, 0.0], [-9.567, 5.524, 0.0], [0.0, 0.0, 47.016]], "sites_fractional": [["Ga", 0.0042, 0.4997, 0.5967], ["Ga", 0.1683, 0.8325, 0.5973], ["Ga", 0.0014, 0.9997, 0.5971], ["Ga", 0.169, 0.3337, 0.5974], ["Ga", 0.3357, 0.6662, 0.5977], ["Ga", 0.3319, 0.1639, 0.5971], ["Ga", 0.5019, 0.4982, 0.5975], ["Ga", 0.6699, 0.8327, 0.5964], ["Ga", 0.4991, 0.9977, 0.5966], ["Ga", 0.6669, 0.3335, 0.5964], ["Ga", 0.834, 0.666, 0.5974], ["Ga", 0.8363, 0.1695, 0.5955], ["N", 0.1693, 0.6677, 0.5835], ["N", 0.3337, 0.9988, 0.5832], ["N", 0.1662, 0.1658, 0.5833], ["N", 0.3369, 0.5011, 0.5836], ["N", 0.5026, 0.832, 0.5834], ["N", 0.4992, 0.3302, 0.5832], ["N", 0.6678, 0.6656, 0.5834], ["N", 0.8361, 0.0012, 0.5832], ["N", 0.6656, 0.166, 0.5832], ["N", 0.8363, 0.5011, 0.5835], ["N", 0.0012, 0.8317, 0.5838], ["N", 0.0035, 0.3335, 0.5826], ["Ga", 0.1672, 0.667, 0.5419], ["Ga", 0.3334, 0.0, 0.5417], ["Ga", 0.1665, 0.1668, 0.5419], ["Ga", 0.3339, 0.5004, 0.5421], ["Ga", 0.5001, 0.8328, 0.5418], ["Ga", 0.4996, 0.3328, 0.5418], ["Ga", 0.6666, 0.6663, 0.5418], ["Ga", 0.834, 0.0003, 0.5416], ["Ga", 0.6661, 0.1665, 0.5416], ["Ga", 0.8341, 0.5006, 0.5418], ["Ga", 0.0002, 0.8329, 0.542], ["Ga", 0.001, 0.3335, 0.5414], ["N", 0.0, 0.5, 0.5279], ["N", 0.1667, 0.8333, 0.5279], ["N", 0.0, 0.0, 0.5279], ["N", 0.1667, 0.3333, 0.5279], ["N", 0.3333, 0.6667, 0.5279], ["N", 0.3333, 0.1667, 0.5279], ["N", 0.5, 0.5, 0.5279], ["N", 0.6667, 0.8333, 0.5279], ["N", 0.5, 0.0, 0.5279], ["N", 0.6667, 0.3333, 0.5279], ["N", 0.8333, 0.6667, 0.5279], ["N", 0.8333, 0.1667, 0.5279], ["Ga", 0.0, 0.5, 0.4863], ["Ga", 0.1667, 0.8333, 0.4863], ["Ga", 0.0, 0.0, 0.4863], ["Ga", 0.1667, 0.3333, 0.4863], ["Ga", 0.3333, 0.6667, 0.4863], ["Ga", 0.3333, 0.1667, 0.4863], ["Ga", 0.5, 0.5, 0.4863], ["Ga", 0.6667, 0.8333, 0.4863], ["Ga", 0.5, 0.0, 0.4863], ["Ga", 0.6667, 0.3333, 0.4863], ["Ga", 0.8333, 0.6667, 0.4863], ["Ga", 0.8333, 0.1667, 0.4863], ["N", 0.1667, 0.6667, 0.4727], ["N", 0.3333, 1.0, 0.4727], ["N", 0.1667, 0.1667, 0.4727], ["N", 0.3333, 0.5, 0.4727], ["N", 0.5, 0.8333, 0.4727], ["N", 0.5, 0.3333, 0.4727], ["N", 0.6667, 0.6667, 0.4727], ["N", 0.8333, 1.0, 0.4727], ["N", 0.6667, 0.1667, 0.4727], ["N", 0.8333, 0.5, 0.4727], ["N", 0.0, 0.8333, 0.4727], ["N", 1.0, 0.3333, 0.4727], ["Ga", 0.1667, 0.6667, 0.431], ["Ga", 0.3333, 1.0, 0.431], ["Ga", 0.1667, 0.1667, 0.431], ["Ga", 0.3333, 0.5, 0.431], ["Ga", 0.5, 0.8333, 0.431], ["Ga", 0.5, 0.3333, 0.431], ["Ga", 0.6667, 0.6667, 0.431], ["Ga", 0.8333, 1.0, 0.431], ["Ga", 0.6667, 0.1667, 0.431], ["Ga", 0.8333, 0.5, 0.431], ["Ga", 0.0, 0.8333, 0.431], ["Ga", 1.0, 0.3333, 0.431], ["N", 0.0, 0.5, 0.4174], ["N", 0.1667, 0.8333, 0.4174], ["N", 0.0, 0.0, 0.4174], ["N", 0.1667, 0.3333, 0.4174], ["N", 0.3333, 0.6667, 0.4174], ["N", 0.3333, 0.1667, 0.4174], ["N", 0.5, 0.5, 0.4174], ["N", 0.6667, 0.8333, 0.4174], ["N", 0.5, 0.0, 0.4174], ["N", 0.6667, 0.3333, 0.4174], ["N", 0.8333, 0.6667, 0.4174], ["N", 0.8333, 0.1667, 0.4174], ["Ga", 0.0, 0.5, 0.3758], ["Ga", 0.1667, 0.8333, 0.3758], ["Ga", 0.0, 0.0, 0.3758], ["Ga", 0.1667, 0.3333, 0.3758], ["Ga", 0.3333, 0.6667, 0.3758], ["Ga", 0.3333, 0.1667, 0.3758], ["Ga", 0.5, 0.5, 0.3758], ["Ga", 0.6667, 0.8333, 0.3758], ["Ga", 0.5, 0.0, 0.3758], ["Ga", 0.6667, 0.3333, 0.3758], ["Ga", 0.8333, 0.6667, 0.3758], ["Ga", 0.8333, 0.1667, 0.3758], ["N", 0.1667, 0.6667, 0.3622], ["N", 0.3333, 1.0, 0.3622], ["N", 0.1667, 0.1667, 0.3622], ["N", 0.3333, 0.5, 0.3622], ["N", 0.5, 0.8333, 0.3622], ["N", 0.5, 0.3333, 0.3622], ["N", 0.6667, 0.6667, 0.3622], ["N", 0.8333, 1.0, 0.3622], ["N", 0.6667, 0.1667, 0.3622], ["N", 0.8333, 0.5, 0.3622], ["N", 0.0, 0.8333, 0.3622], ["N", 1.0, 0.3333, 0.3622], ["H", 0.3333, 1.0, 0.3405], ["H", 0.1667, 0.1667, 0.3405], ["H", 0.3333, 0.5, 0.3405], ["H", 0.5, 0.8333, 0.3405], ["H", 0.6667, 0.6667, 0.3405], ["H", 0.6667, 0.1667, 0.3405], ["H", 0.8333, 0.5, 0.3405], ["H", 0.0, 0.8333, 0.3405], ["H", 1.0, 0.3333, 0.3405], ["Ga", 0.0007, 0.508, 0.9985], ["Ga", 0.1668, 0.8383, 0.0001], ["Ga", 0.997, 0.0035, 0.9978], ["Ga", 0.1644, 0.3385, 0.9992], ["Ga", 0.3357, 0.674, 0.9984], ["Ga", 0.3317, 0.1684, 0.0008], ["Ga", 0.4973, 0.5003, 0.9992], ["Ga", 0.6661, 0.8381, 0.9993], ["Ga", 0.504, 0.0072, 0.0024], ["Ga", 0.6689, 0.3376, 0.0018], ["Ga", 0.8336, 0.6712, 0.0002], ["Ga", 0.8329, 0.1743, 0.0014], ["N", 0.1675, 0.6713, 0.0128], ["N", 0.3332, 0.003, 0.0139], ["N", 0.1635, 0.1705, 0.0128], ["N", 0.3327, 0.5043, 0.0126], ["N", 0.5015, 0.8374, 0.0141], ["N", 0.499, 0.335, 0.014], ["N", 0.6645, 0.6697, 0.0125], ["N", 0.8325, 0.0052, 0.0131], ["N", 0.6696, 0.1734, 0.0155], ["N", 0.8364, 0.5063, 0.0141], ["N", 0.9995, 0.8392, 0.0132], ["N", 0.001, 0.3415, 0.0131], ["Ga", 0.1669, 0.667, 0.0546], ["Ga", 0.3329, 0.0002, 0.0554], ["Ga", 0.1654, 0.167, 0.0546], ["Ga", 0.3333, 0.5007, 0.0545], ["Ga", 0.5002, 0.8331, 0.0552], ["Ga", 0.4998, 0.3336, 0.0553], ["Ga", 0.6662, 0.667, 0.0546], ["Ga", 0.8334, 0.0003, 0.0548], ["Ga", 0.6673, 0.1676, 0.0562], ["Ga", 0.8346, 0.5011, 0.0552], ["Ga", 0.9999, 0.8345, 0.0548], ["Ga", 0.0007, 0.3351, 0.0549], ["N", 0.0, 0.5, 0.0689], ["N", 0.1667, 0.8333, 0.0689], ["N", 0.0, 0.0, 0.0689], ["N", 0.1667, 0.3333, 0.0689], ["N", 0.3333, 0.6667, 0.0689], ["N", 0.3333, 0.1667, 0.0689], ["N", 0.5, 0.5, 0.0689], ["N", 0.6667, 0.8333, 0.0689], ["N", 0.5, 0.0, 0.0689], ["N", 0.6667, 0.3333, 0.0689], ["N", 0.8333, 0.6667, 0.0689], ["N", 0.8333, 0.1667, 0.0689], ["Ga", 0.0, 0.5, 0.1105], ["Ga", 0.1667, 0.8333, 0.1105], ["Ga", 0.0, 0.0, 0.1105], ["Ga", 0.1667, 0.3333, 0.1105], ["Ga", 0.3333, 0.6667, 0.1105], ["Ga", 0.3333, 0.1667, 0.1105], ["Ga", 0.5, 0.5, 0.1105], ["Ga", 0.6667, 0.8333, 0.1105], ["Ga", 0.5, 0.0, 0.1105], ["Ga", 0.6667, 0.3333, 0.1105], ["Ga", 0.8333, 0.6667, 0.1105], ["Ga", 0.8333, 0.1667, 0.1105], ["N", 0.1667, 0.6667, 0.1241], ["N", 0.3333, 1.0, 0.1241], ["N", 0.1667, 0.1667, 0.1241], ["N", 0.3333, 0.5, 0.1241], ["N", 0.5, 0.8333, 0.1241], ["N", 0.5, 0.3333, 0.1241], ["N", 0.6667, 0.6667, 0.1241], ["N", 0.8333, 1.0, 0.1241], ["N", 0.6667, 0.1667, 0.1241], ["N", 0.8333, 0.5, 0.1241], ["N", 0.0, 0.8333, 0.1241], ["N", 1.0, 0.3333, 0.1241], ["Ga", 0.1667, 0.6667, 0.1657], ["Ga", 0.3333, 1.0, 0.1657], ["Ga", 0.1667, 0.1667, 0.1657], ["Ga", 0.3333, 0.5, 0.1657], ["Ga", 0.5, 0.8333, 0.1657], ["Ga", 0.5, 0.3333, 0.1657], ["Ga", 0.6667, 0.6667, 0.1657], ["Ga", 0.8333, 1.0, 0.1657], ["Ga", 0.6667, 0.1667, 0.1657], ["Ga", 0.8333, 0.5, 0.1657], ["Ga", 0.0, 0.8333, 0.1657], ["Ga", 1.0, 0.3333, 0.1657], ["N", 0.0, 0.5, 0.1793], ["N", 0.1667, 0.8333, 0.1793], ["N", 0.0, 0.0, 0.1793], ["N", 0.1667, 0.3333, 0.1793], ["N", 0.3333, 0.6667, 0.1793], ["N", 0.3333, 0.1667, 0.1793], ["N", 0.5, 0.5, 0.1793], ["N", 0.6667, 0.8333, 0.1793], ["N", 0.5, 0.0, 0.1793], ["N", 0.6667, 0.3333, 0.1793], ["N", 0.8333, 0.6667, 0.1793], ["N", 0.8333, 0.1667, 0.1793], ["Ga", 0.0, 0.5, 0.221], ["Ga", 0.1667, 0.8333, 0.221], ["Ga", 0.0, 0.0, 0.221], ["Ga", 0.1667, 0.3333, 0.221], ["Ga", 0.3333, 0.6667, 0.221], ["Ga", 0.3333, 0.1667, 0.221], ["Ga", 0.5, 0.5, 0.221], ["Ga", 0.6667, 0.8333, 0.221], ["Ga", 0.5, 0.0, 0.221], ["Ga", 0.6667, 0.3333, 0.221], ["Ga", 0.8333, 0.6667, 0.221], ["Ga", 0.8333, 0.1667, 0.221], ["N", 0.1667, 0.6667, 0.2346], ["N", 0.3333, 1.0, 0.2346], ["N", 0.1667, 0.1667, 0.2346], ["N", 0.3333, 0.5, 0.2346], ["N", 0.5, 0.8333, 0.2346], ["N", 0.5, 0.3333, 0.2346], ["N", 0.6667, 0.6667, 0.2346], ["N", 0.8333, 1.0, 0.2346], ["N", 0.6667, 0.1667, 0.2346], ["N", 0.8333, 0.5, 0.2346], ["N", 0.0, 0.8333, 0.2346], ["N", 1.0, 0.3333, 0.2346], ["H", 0.3333, 1.0, 0.2563], ["H", 0.1667, 0.1667, 0.2563], ["H", 0.3333, 0.5, 0.2563], ["H", 0.5, 0.8333, 0.2563], ["H", 0.6667, 0.6667, 0.2563], ["H", 0.6667, 0.1667, 0.2563], ["H", 0.8333, 0.5, 0.2563], ["H", 0.0, 0.8333, 0.2563], ["H", 1.0, 0.3333, 0.2563], ["Sc", 0.1843, 0.4928, 0.6626], ["Sn", 0.6714, 0.5002, 0.6622], ["Sn", 0.2701, 0.4021, 0.8249], ["O", 0.6351, 0.5235, 0.7496], ["Sc", 0.6609, 0.4818, 0.9404], ["O", 0.2358, 0.8561, 0.8014], ["Sn", 0.8226, 0.6845, 0.7493], ["Sc", 0.1604, 0.9691, 0.7894], ["Sc", 0.2893, 0.7452, 0.8245], ["O", 0.3921, 0.3311, 0.8431], ["O", 0.153, 0.8416, 0.9608], ["O", 0.1047, 0.2719, 0.8463], ["O", 0.4278, 0.749, 0.7914], ["O", 0.238, 0.7963, 0.8626], ["O", 0.0029, 0.1819, 0.7375], ["O", 0.1291, 0.4566, 0.902], ["Sn", 0.8439, 0.3473, 0.6575], ["O", 0.1546, 0.0184, 0.7453], ["O", 0.3139, 0.578, 0.8461], ["O", 0.6675, 0.8601, 0.9592], ["O", 0.8181, 0.8526, 0.7359], ["O", 0.3288, 0.9875, 0.6859], ["O", 0.3093, 0.1545, 0.6362], ["O", 0.6783, 0.6697, 0.6864], ["Sn", 0.6064, 0.8882, 0.8094], ["O", 0.8532, 0.3122, 0.7476], ["Sc", 0.466, 0.2048, 0.8258], ["O", 0.321, 0.1649, 0.7958], ["Sn", 0.8647, 0.7701, 0.8257], ["O", 0.1941, 0.1466, 0.6896], ["O", 0.0899, 0.8591, 0.9071], ["O", 0.5085, 0.475, 0.6362], ["O", 0.3097, 0.1613, 0.9616], ["Sn", 0.1691, 0.9946, 0.661], ["Sc", 0.642, 0.8488, 0.717], ["O", 0.9189, 0.7767, 0.7857], ["Sc", 0.312, 0.3268, 0.9386], ["O", 0.3651, 0.0773, 0.8628], ["Sn", 0.3332, 0.824, 0.6614], ["O", 0.6655, 0.0163, 0.9168], ["O", 0.008, 0.5211, 0.9579], ["Sc", 0.5255, 0.0605, 0.7051], ["O", 0.9698, 0.1792, 0.9124], ["Sc", 0.9911, 0.2983, 0.8742], ["O", 0.812, 0.9903, 0.6884], ["O", 0.5507, 0.3024, 0.9168], ["O", 0.3264, 0.4697, 0.6855], ["Sc", 0.3353, 0.3276, 0.6598], ["O", 0.9773, 0.0005, 0.9586], ["O", 0.6963, 0.0688, 0.7921], ["Sc", 0.3262, 0.567, 0.8884], ["Sc", 0.6461, 0.1937, 0.9334], ["Sc", 0.6591, 0.1838, 0.7656], ["O", 0.6605, 0.0342, 0.7317], ["Sc", 0.1589, 0.9224, 0.8665], ["O", 0.6848, 0.3428, 0.9631], ["Sc", 0.0236, 0.5584, 0.7097], ["O", 0.1622, 0.5235, 0.7391], ["O", 0.4959, 0.9742, 0.6359], ["O", 0.3631, 0.3409, 0.7385], ["O", 0.3526, 0.698, 0.96], ["O", 0.5132, 0.8807, 0.6866], ["Sc", 0.4275, 0.922, 0.8781], ["O", 0.8306, 0.4903, 0.6829], ["Sc", 0.8498, 0.1805, 0.7116], ["Sc", 0.0086, 0.0095, 0.7201], ["O", 0.8517, 0.6341, 0.8522], ["O", 0.611, 0.3241, 0.8606], ["Sn", 0.8343, 0.0288, 0.9387], ["O", 0.4035, 0.9872, 0.9177], ["Sn", 0.0414, 0.3523, 0.7605], ["O", 0.9866, 0.3631, 0.6885], ["O", 0.5987, 0.2854, 0.7928], ["O", 0.821, 0.1765, 0.6347], ["Sn", 0.2411, 0.0036, 0.9331], ["O", 0.5333, 0.0302, 0.9643], ["O", 0.4884, 0.4691, 0.9602], ["O", 0.3232, 0.6667, 0.637], ["O", 0.8279, 0.6536, 0.9611], ["O", 0.434, 0.7642, 0.9011], ["O", 0.9696, 0.6594, 0.735], ["O", 0.7126, 0.8118, 0.8269], ["O", 0.6869, 0.3545, 0.6358], ["Sn", 0.4296, 0.2827, 0.8829], ["O", 0.0134, 0.4818, 0.6354], ["Sn", 0.0006, 0.3592, 0.9358], ["O", 0.1583, 0.457, 0.7941], ["Sc", 0.4844, 0.5071, 0.7121], ["O", 0.1861, 0.8473, 0.6374], ["O", 0.1592, 0.3482, 0.9589], ["Sc", 0.3226, 0.1602, 0.7223], ["O", 0.2563, 0.1607, 0.9075], ["O", 0.0005, 0.977, 0.6366], ["O", 0.8286, 0.3221, 0.9094], ["O", 0.4033, 0.4718, 0.7915], ["O", 0.1871, 0.6644, 0.6846], ["Sc", 0.9846, 0.6849, 0.9361], ["Sc", 0.6737, 0.0056, 0.6558], ["O", 0.9977, 0.8745, 0.6869], ["Sn", 0.8327, 0.8317, 0.6616], ["O", 0.9219, 0.4035, 0.8537], ["Sc", 0.3482, 0.5893, 0.7646], ["O", 0.1917, 0.3498, 0.6361], ["O", 0.4957, 0.1589, 0.738], ["O", 0.8206, 0.5664, 0.9095], ["O", 0.4922, 0.6729, 0.7343], ["O", 0.5066, 0.3641, 0.6871], ["O", 0.4912, 0.9043, 0.8394], ["O", 0.842, 0.1943, 0.9611], ["O", 0.8155, 0.6681, 0.6373], ["Sc", 0.4792, 0.358, 0.7727], ["O", 0.3981, 0.4391, 0.9012], ["Sn", 0.8042, 0.4553, 0.8747], ["Sn", 0.4936, 0.863, 0.9395], ["O", 0.7014, 0.1771, 0.683], ["O", 0.6966, 0.8557, 0.636], ["O", 0.0534, 0.933, 0.8325]]}, "definitions": "The barrier for holes is the channel's valence edge less the insulator's, and that for electrons is the insulator's conduction edge less the channel's. By our own rule, the glass's valence edge passes over one filled level for every 20 anions, which in oxides usually puts it 0.2 to 0.7 eV under the highest, and with nitrogen can put it further. Its conduction edge passes over up to as many empty levels that are spread over fewer than ten atoms.", "run_times": ["r²SCAN and HSE06 on the channel's crystal (4 atoms): 11 s on 16 vCPUs (Intel Xeon).", "melt, quench and vibrations of the glass with PET-MAD, 6 runs (108 atoms): 2,103 to 2,204 s each on 4 vCPUs (AMD EPYC).", "r²SCAN relaxation of the glass in the DFT code, 6 runs (108 atoms): 97 to 537 s each on 16 vCPUs (AMD EPYC).", "levels of the glass in the DFT code, once with HSE06 and twice with dielectric-dependent PBE0, 6 runs (108 atoms): 332 to 601 s each on 16 vCPUs (AMD EPYC, Intel Xeon).", "melt and quench of the insulator on the channel with PET-MAD, 10 runs (285 atoms): 939 to 1,798 s each on 16 vCPUs (AMD EPYC, Intel Xeon).", "r²SCAN relaxation of the stack in the DFT code, 10 runs (375 atoms): 354 to 692 s each on 16 vCPUs (AMD EPYC, Intel Xeon)."]}